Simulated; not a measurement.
{"material": "amorphous As₃₆S₃₃Se₃₁", "family": "infrared chalcogenide glasses", "design": {"base": "S", "second": "Se", "second_percent": 31, "third": "As", "third_percent": 36, "fourth": null, "fourth_percent": 0}, "nominal_atomic_percent": {"As": 36.0, "S": 33.0, "Se": 31.0}, "method": "One cell of this glass, which learned potentials quenched from the melt and DFT then relaxed. One cell's values scatter about the glass's. The melts were cooled under a load, which was chosen to bring six trial glasses near their measured densities. So fast a quench leaves more disorder than a real glass has, and the composition may really crystallise or unmix. VASP then calculated the cells in r²SCAN+rVV10 at one k-point, without spin. A cell counts as relaxed if no force is over 0.15 eV/Å. A learned potential proposes how the ions follow a strain or a field, and directions in which it slides are pinned. That can leave one cell's modulus a fifth too high. The moduli are Voigt's averages, an upper bound. Neighbours are counted within 0.4 Å of the sum of their covalent radii but not across four-membered rings, and their means are over the atoms. The mean bond length averages each kind of bond's median. The formation energy is from the elements' crystals and molecules, whose runs had their own cutoff and k-meshes, with no correction. The electrons' responses are plain r²SCAN's. The spectrum is of independent electrons on a finer mesh, with the empty bands raised by HSE06's shift. Tauc's line is fitted where α is 100,000 to 400,000 per cm. The index is at 1550 nm, from that spectrum alone. The index leaves out the defects' absorption, below the Tauc gap or under 0.25 eV in r²SCAN. A nearly gapless cell's index can be a fifth from the others'.", "check_against_measurements": {"summary": "Against measurements on chalcogenide films and glasses, this method's mean error, and its root-mean-square error in a change, were: density 3% low and 4% (32 cases, and 1 with no value); Young's modulus 14% low and 20% (32 cases); index 7% high and 11% (18 cases); dielectric constant κ 4% high and 24% (8 cases, and 2 with no value); Tauc gap 22% low and 29% (27 cases). Over amorphous materials of all sorts, they were 1% high and 2% for 50 bond lengths, and 1% high and 13% for 53 coordination numbers. Between like materials the Tauc gap did no better than predicting no change. There were too few cases to judge dielectric constant κ. No formation energy or thermal conductivity was compared.", "properties": {"density": {"bar": "met", "least_change_taken_as_resolved": "10%"}, "Young's modulus": {"bar": "missed, with an error in a change of 20%, against a bar of 13% and 44% for predicting no change", "least_change_taken_as_resolved": "22%"}, "refractive index": {"bar": "missed, with an error in a change of 11%, against a bar of 3.5% and 22% for predicting no change", "least_change_taken_as_resolved": "13%"}, "mean bond length": {"bar": "missed, with an error in a change of 2.7% among films, against a bar of 2% and 22% for predicting no change", "least_change_taken_as_resolved": "4%"}, "mean coordination number": {"bar": "missed, with an error in a change of 13% (15% among films), against a bar of 10% and 69% for predicting no change", "least_change_taken_as_resolved": "17%"}}, "failed": {"Tauc gap, between like materials": "an error in a change of 29%, against a bar of 9% and 24% for predicting no change"}}, "atoms_in_the_cell": {"As": 36, "S": 33, "Se": 31}, "density_g_per_cm3": 3.756, "youngs_modulus_gpa": 15.093, "mean_coordination": 2.36, "mean_bond_length_angstrom": 2.341, "formation_energy_ev_per_atom": -0.045, "bulk_modulus_gpa": 12.921, "shear_modulus_gpa": 5.781, "failures": [], "structure_from_the_learned_potential": {"cubic_cell_side_angstrom": 14.086, "positions_angstrom": {"As": [[8.732, 0.041, 5.559], [4.589, 11.011, 10.934], [6.025, 3.154, 1.831], [12.473, 0.469, 9.393], [11.213, 2.318, 6.081], [12.757, 4.918, 3.21], [12.753, 8.18, 10.69], [8.644, 2.736, 13.457], [1.479, 7.794, 0.571], [7.276, 13.633, 12.143], [2.288, 0.253, 13.19], [6.856, 7.446, 1.422], [10.148, 9.107, 8.816], [8.835, 7.151, 6.117], [13.843, 12.237, 5.005], [6.406, 12.634, 7.657], [1.723, 1.884, 10.148], [13.246, 10.363, 7.937], [10.499, 10.834, 4.644], [13.967, 10.824, 13.855], [2.073, 4.591, 8.41], [7.508, 7.086, 12.577], [2.918, 4.8, 11.878], [7.062, 5.629, 8.948], [3.511, 2.142, 4.385], [5.741, 8.236, 4.518], [2.517, 6.801, 6.038], [4.259, 9.22, 7.791], [1.97, 10.436, 2.719], [11.297, 12.37, 1.593], [9.598, 5.911, 2.927], [8.034, 12.957, 2.348], [5.428, 2.472, 12.138], [0.785, 1.946, 1.977], [3.596, 5.187, 2.378], [9.734, 3.762, 8.974]], "S": [[9.544, 13.585, 0.789], [4.891, 8.73, 10.9], [1.435, 3.089, 12.054], [3.047, 12.198, 13.77], [9.225, 5.916, 9.55], [13.003, 1.386, 3.189], [1.145, 5.543, 0.499], [8.073, 12.283, 10.508], [10.323, 10.476, 2.392], [8.394, 8.455, 0.078], [2.716, 10.889, 12.25], [4.52, 3.825, 10.561], [3.987, 3.562, 0.838], [5.534, 7.065, 13.685], [12.679, 10.277, 4.969], [5.651, 4.792, 3.351], [0.066, 11.395, 1.974], [10.871, 0.9, 7.827], [10.298, 4.038, 12.643], [7.643, 12.161, 5.81], [7.522, 2.99, 11.49], [6.14, 13.223, 1.089], [2.155, 8.478, 7.499], [6.928, 8.521, 10.814], [1.748, 11.136, 4.856], [8.03, 13.612, 8.946], [7.628, 4.328, 0.676], [5.783, 0.454, 6.534], [8.025, 8.587, 4.559], [6.92, 7.201, 7.296], [4.411, 1.6, 7.525], [2.695, 1.394, 6.411], [11.114, 11.084, 8.231]], "Se": [[13.518, 1.961, 5.312], [11.874, 2.458, 12.803], [1.975, 6.217, 10.186], [6.639, 11.789, 13.561], [4.042, 5.312, 7.23], [13.114, 4.988, 0.804], [13.683, 2.499, 9.117], [11.714, 11.525, 13.458], [10.761, 13.249, 4.544], [2.398, 0.484, 3.041], [0.101, 0.445, 0.206], [5.516, 9.259, 2.345], [8.619, 5.053, 4.942], [10.515, 9.026, 11.215], [7.675, 0.918, 3.544], [0.55, 5.633, 6.86], [11.084, 0.738, 11.439], [11.406, 4.392, 7.269], [0.064, 12.572, 7.395], [7.618, 3.551, 7.796], [4.81, 10.177, 5.57], [13.985, 10.203, 10.285], [5.148, 0.252, 11.158], [10.739, 3.79, 2.56], [1.27, 8.091, 2.962], [3.369, 11.209, 8.836], [11.636, 7.003, 3.676], [12.022, 7.64, 8.377], [1.268, 13.77, 11.098], [2.152, 4.107, 4.001], [13.363, 8.471, 13.977]]}}, "structure_relaxed_by_dft": {"cubic_cell_side_angstrom": 13.997, "positions_angstrom": {"As": [[8.638, 0.026, 5.643], [4.557, 10.981, 10.774], [6.07, 3.055, 1.633], [12.299, 0.441, 9.391], [11.222, 2.343, 5.997], [12.622, 4.96, 3.248], [12.499, 8.108, 10.677], [8.689, 2.904, 13.327], [1.484, 7.772, 0.785], [7.228, 13.543, 12.25], [2.263, 0.219, 13.098], [6.56, 7.399, 1.227], [9.949, 9.102, 8.711], [8.646, 7.147, 6.024], [13.688, 12.167, 5.071], [6.522, 12.41, 7.853], [1.7, 1.883, 10.125], [13.111, 10.303, 7.977], [10.396, 10.795, 4.63], [13.984, 10.727, 13.902], [1.882, 4.59, 8.35], [7.375, 7.053, 12.286], [2.897, 4.775, 11.846], [6.937, 5.485, 8.748], [3.508, 1.882, 4.447], [5.621, 8.33, 4.282], [2.784, 6.729, 5.982], [4.416, 9.457, 7.561], [1.95, 10.344, 2.881], [11.262, 12.315, 1.6], [9.457, 5.964, 2.789], [7.99, 12.878, 2.396], [5.496, 2.472, 12.079], [0.856, 1.876, 1.97], [3.661, 5.018, 2.553], [9.769, 3.808, 8.823]], "S": [[9.477, 13.547, 0.83], [4.899, 8.725, 10.496], [1.386, 3.085, 12.031], [3.055, 12.092, 13.659], [9.078, 5.945, 9.3], [12.933, 1.406, 3.165], [1.265, 5.522, 0.603], [8.273, 12.312, 10.612], [10.28, 10.423, 2.376], [8.324, 8.174, 0.031], [2.723, 10.777, 12.144], [4.485, 3.765, 10.529], [3.995, 3.595, 0.802], [5.348, 7.192, 13.299], [12.55, 10.2, 5.034], [5.673, 4.372, 3.433], [0.106, 11.394, 2.095], [10.74, 1.01, 7.786], [10.319, 4.181, 12.439], [7.705, 11.982, 5.96], [7.556, 2.978, 11.34], [6.062, 13.053, 1.177], [2.422, 8.409, 7.442], [6.927, 8.589, 10.544], [1.699, 11.112, 4.993], [8.122, 13.562, 9.02], [7.564, 4.467, 0.572], [5.658, 0.126, 6.613], [7.917, 8.586, 4.412], [6.638, 6.991, 7.044], [4.312, 1.345, 7.587], [2.624, 1.122, 6.447], [10.975, 11.066, 8.208]], "Se": [[13.501, 1.855, 5.306], [11.857, 2.571, 12.694], [1.96, 6.203, 10.14], [6.591, 11.642, 13.558], [3.981, 5.013, 7.255], [13.137, 4.943, 0.87], [13.576, 2.413, 9.068], [11.744, 11.463, 13.392], [10.676, 13.212, 4.555], [2.381, 0.3, 2.997], [0.079, 0.4, 0.183], [5.464, 9.36, 2.106], [8.656, 5.033, 4.854], [10.267, 9.042, 11.13], [7.538, 0.888, 3.643], [0.631, 5.846, 6.699], [10.985, 0.796, 11.474], [11.47, 4.433, 7.129], [13.983, 12.547, 7.464], [7.653, 3.408, 7.669], [4.711, 10.322, 5.249], [13.812, 10.099, 10.319], [5.179, 0.237, 11.113], [10.646, 3.859, 2.384], [1.14, 8.024, 3.165], [3.3, 11.302, 8.682], [11.524, 7.096, 3.449], [11.855, 7.633, 8.339], [1.288, 13.625, 10.986], [2.141, 3.84, 4.051], [13.279, 8.405, 0.065]]}}, "run_times": ["melt and quench on a learned NEP in LAMMPS, and an anneal on PET-MAD-S 1.6, 6 runs (100 atoms): 1,094 to 1,402 s each on 4 vCPUs (AMD EPYC).", "r²SCAN+rVV10 relaxation in VASP, 6 runs (100 atoms): 242 to 6,767 s each on 16 vCPUs (AMD EPYC, Intel Xeon).", "r²SCAN response to a field in VASP, with no result, 2 runs: 72 to 117 s each on 16 vCPUs (AMD EPYC).", "r²SCAN+rVV10 elastic constants in VASP, 6 runs (100 atoms): 753 to 1,141 s each on 16 vCPUs (AMD EPYC).", "HSE06 levels in VASP, 4 runs (100 atoms): 212 to 544 s each on 16 vCPUs (AMD EPYC).", "r²SCAN optical spectrum in VASP, 4 runs (100 atoms): 546 to 760 s each on 16 vCPUs (AMD EPYC, Intel Xeon).", "r²SCAN response to a field in VASP, 2 runs (100 atoms): 2,652 to 2,687 s each on 16 vCPUs (AMD EPYC).", "r²SCAN+rVV10 force constants in VASP, 2 runs (100 atoms): 648 to 940 s each on 16 vCPUs (AMD EPYC)."]}